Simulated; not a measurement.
{"formula": "CuBr", "space_group": "F-43m", "property": "the electronic and static permittivities, Born charges and optical vibrations at Γ", "method": {"name": "the dielectric response, starting from the crystal as relaxed in PBE+D3", "program": "our DFT code", "run_in": "PBE+D3", "as_run": ["Our DFT code calculated the response to a field and the vibrations at Γ by perturbation theory in PBE+D3, for the relaxed crystal. The k-mesh may be coarse for the vibrations. It wasn't refined further, since a small error in their forces would change the static permittivity by under 4%."], "by_quantity": ["birefringence: PBE+D3, of the electrons alone, at long wavelengths; in size", "refractive index: PBE+D3, of the electrons alone, at long wavelengths"], "in_general": "Perturbation theory gives the electronic permittivity and, except in most magnets, the Born charges. Where it can't take the ground state's functional, another stands in. Harmonic vibrations give the ions' part. Against measurements, r²SCAN's electronic permittivity was typically 5% off (HSE06's 2%), at worst 31% high or 66% low, and the top frequency 3%. Across 120 crystals, r²SCAN's static permittivity was typically 4% off below 20, and 21% above. Our DFT code gives the electrons' response and force constants. A repeat uses VASP. Our own scripts take slopes where runs give only forces or Berry phases, impose symmetry and sum rules, find the modes, and apply Gonze and Lee's formulas.", "caveats": ["In our tests r²SCAN's ε∞ was 7% above measurement in GaAs, but 29% in Cu₂O, whose band edge has d states."]}, "caution": "Some of these results are doubtful; see the notes after them.", "values": {"electronic_permittivity": 6.21, "static_permittivity": 8.4, "refractive_index": 2.492, "birefringence": 0, "lowest_optical_vibration_at_Γ_in_cm⁻¹": 140, "highest_vibration_at_Γ_without_the_longitudinal_shift_in_cm⁻¹": 140, "highest_vibration_at_Γ_with_the_longitudinal_shift_in_cm⁻¹": 163}, "structure": {"cell": {"a": 5.626}, "sites": [["Cu", "4a", 0, 0, 0], ["Br", "4c", 0.25, 0.25, 0.25]], "relaxed_in": "PBE+D3", "starting_structure": "a measured one from the Crystallography Open Database"}, "notes_on_the_results": {"notes": ["Our DFT code calculated the response to a field and the vibrations at Γ by perturbation theory in PBE+D3, for the relaxed crystal. The k-mesh may be coarse for the vibrations. It wasn't refined further, since a small error in their forces would change the static permittivity by under 4%.", "Electronic permittivity ε∞, with the ions held: 6.21. Well below the gap and above the vibrations, the mean gives a refractive index of 2.492. In PBE+D3, whose gaps are usually too narrow, the least direct gap is only 0.51 eV, so the index and the figures that follow from it may be too large. In our tests r²SCAN's ε∞ was 7% above measurement in GaAs, but 29% in Cu₂O, whose band edge has d states.", "Born charges in e, as means over directions: Cu +1.17, Br −1.17.", "Static permittivity, with the ions free and the cell held: 8.36. The ions' part comes from the vibration at 140 cm⁻¹, whose kinetic energy is 56% Cu and 44% Br.", "Optical vibrations at Γ, without the longitudinal shift, in cm⁻¹: 140* (×3). Those marked * are infrared-active. With the field that a long polar wave brings, the highest frequency in any direction is 163 cm⁻¹."], "on_the_method": {"caveats": ["In PBE+D3, whose gaps are usually too narrow, the least direct gap is only 0.51 eV, so the index and the figures that follow from it may be too large."]}}, "run_times": {"this_calculation": ["Our DFT code, PBE+D3 DFPT Γ-point phonons, permittivity and Born charges with their ground state (2 atoms, 1,024 k-points, 4,704-point non-uniform k-mesh for the field's response in a reduced basis): 3.3 min on 4 vCPUs (Intel Xeon)."]}}